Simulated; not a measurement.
{"formula": "Ba2AuAl4Ge3", "space_group": "P-4m2", "property": "optical response and colour of a metal", "method": {"name": "r²SCAN", "program": "dft", "known_error": "In our tests on 21 metals, its reflectance near 633 nm missed the measured one by 4 percentage points in the median, but by 19 to 28 in copper, TiN and AuAl₂, and in an earlier test by 38 in VN."}, "notes": ["The spectrum is that of independent particles, without local fields or spin–orbit coupling. The free electrons' damping isn't calculated, but taken as 0.1 eV. The transitions between bands are smeared by 0.1 eV, and their lifetimes, which would smooth peaks and dips, are left out.", "A reflectance is a flat surface's at normal incidence, and the colour is that of its mirror reflection in daylight. They and ε are means over polarisations. The film is free-standing and has that mean ε, and the sunlight is AM1.5G. The sphere is far smaller than the wavelength, and a value for a range is a mean over photon energy. The dip is the lowest clear local minimum from 390 to 750 nm, and its place is only rough.", "The lowest plasmon is taken as the first energy at which ε₁ rises through zero with an ε₂ under 2, or under 5 if that zero is sharp. The strongest peak of energy loss can lie far higher. Over 8 eV ε₁ often grazes zero, so the plasmon can be many eV wide, and another zero could have counted. Its energy hasn't been tested against measurement."], "structure": {"cell": {"a": 4.653, "c": 10.542}, "sites": [["Ba", "2g", 0, 0.5, 0.2455], ["Au", "1a", 0, 0, 0], ["Al", "1c", 0.5, 0.5, 0.5], ["Al", "1d", 0, 0, 0.5], ["Al", "2g", 0, 0.5, 0.8843], ["Ge", "1b", 0.5, 0.5, 0], ["Ge", "2g", 0, 0.5, 0.6249]], "relaxed_in": "r²SCAN", "starting_structure": "a calculated one from the Alexandria database"}, "values": {"unscreened_plasma_energy_of_free_electrons_eV": 3.41, "least_unscreened_plasma_energy_over_polarisations_eV": 1.5, "polarisation_of_plasmon_and_onset": "across c", "lowest_plasmon_eV": 12.54, "interband_onset_eV": null, "reflectance_percent": {"450 nm": 55, "550 nm": 56, "633 nm": 53, "650 nm": 53}, "permittivity_at_633_nm": {"ε1": 1.0, "ε2": 19}, "dip_in_reflectance": {"wavelength_nm": 620, "reflectance_percent": 53}, "interband_ε2": {"0.5 eV": 67, "0.75 eV": 31, "1 eV": 28, "1.25 eV": 29, "1.5 eV": 29, "2 eV": 19, "3 eV": 17, "5 eV": 6.5}, "colour_CIELAB": {"L*": 79, "a*": -1, "b*": 0, "C*": 1}, "sunlight_absorbed_by_an_opaque_piece_percent": 40, "daylight_through_a_10_nm_film_percent": 23, "width_of_hyperbolic_range_eV": 0.23, "absorption_of_a_small_sphere_in_water_um2_per_um3": {"400 to 700 nm": 14, "700 to 1350 nm": 4.7}, "mean_interband_ε2_from_800_to_2500_nm": 33}, "ground_state": {"method": "r²SCAN", "program": "dft", "energy_above_hull_meV_per_atom": 103, "magnetic_order": "none"}, "notes_on_the_results": {"notes": ["The free electrons' plasma energy is 3.41 eV (4.0 across c and 1.5 along c). The plasmon is given for light polarised across c, where the crystal conducts best. With the transitions between bands, the lowest plasmon lies at 12.54 eV, where that polarisation's ε₁ rises through zero and ε₂, with the free electrons' part, is 0.48.", "For light polarised across c, the ε₂ of the transitions between bands is already over 1 at 0.3 eV, the lowest energy that is looked at, so no onset is given. A clear window, in which it stays under 1 just above the plasmon, is looked for only where the plasmon lies under 5 eV.", "At 633 nm, by axis, ε is −2.0 + 19i across c and 7.1 + 20i along c. Depending on the polarisation, it reflects 55% across c and 50% along c, a contrast of 5 points.", "The absorption of a small sphere of it in water has no strong, clear peak between 0.5 and 5 eV, but rises to 81 μm² per μm³ by 5 eV. The sphere's plasmon needs ε₁ near −3.5 and a small ε₂.", "From 0.58 eV to 0.81 eV the crystal is hyperbolic: ε₁ is negative for one polarisation and positive for another, and in both larger in size than ε₂. The loss matters least at 0.72 eV, where ε is −53 + 45i across c and 27 + 18i along c. Its lower end is set by the negative ε₁, and just beyond it ε is −82 + 83i across c. Its upper end is set by the negative ε₁, and just beyond it ε is −35 + 36i across c."]}, "run_times": {"this_property": ["r²SCAN single point with independent-particle optics (10 atoms, 256 k-points, 128-point k-mesh for the optics, 124 bands, k·p interpolation between the k-points): 1.7 min on 4 vCPUs (AMD EPYC)."]}}